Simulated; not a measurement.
{"formula": "Fe2Pd8Ag", "space_group": "C2/m", "property": "electric field gradients and quadrupole couplings", "method": {"name": "r²SCAN", "program": "our DFT code", "known_error": "In our tests on 74 crystals, none a known magnet or with a U, 83 quadrupole couplings lay typically 10% from the measured ones, but small ones can be far off, and in four salts with nearly degenerate d orbitals Fe's Mössbauer splittings were mostly 1.6 to 3 times too large."}, "notes": ["The gradients are for atoms at rest. Vzz is the tensor's principal value of largest size. A coupling is the size of eQVzz/h, for the isotope's tabulated quadrupole moment Q (Stone, IAEA, INDC(NDS)-0833, 2021). A site's number counts its element's sites in the structure's order.", "The gradients are those of the magnetic state, whose order, uneven filling of the orbitals or slight distortion can give a site a gradient or an asymmetry that the structure's symmetry forbids. Where it makes a site's atoms differ, the largest is given. An NQR line leaves out the hyperfine field of that order, which would split it.", "The remaining notes are on the crystal's structure and ground state.", "r²SCAN puts the magnetic metals Cr, Fe and Co too low in energy beside many of their compounds, so one that has been made can seem unstable, most of all where that element is among its competing phases.", "r²SCAN can give a metal moments that are too large, or that the real one lacks, and can choose the wrong order."], "caution": "Some of these results are doubtful; see the notes after them.", "structure": {"cell": {"a": 13.851, "b": 3.942, "c": 6.235, "beta": 107.12}, "sites": [["Fe", "4i", 0.2756, 0, 0.3474], ["Pd", "4i", 0.1015, 0, 0.4666], ["Pd", "4i", 0.1824, 0, 0.9174], ["Pd", "4i", 0.3526, 0, 0.7911], ["Pd", "4i", 0.4533, 0, 0.2754], ["Ag", "2a", 0, 0, 0]], "relaxed_in": "r²SCAN", "starting_structure": "a calculated one from the Alexandria database"}, "values": {"sites": {"Fe": {"Vzz_1e21_V_per_m2": -1.78, "asymmetry": 0.06}, "Pd1": {"Vzz_1e21_V_per_m2": 3.42, "asymmetry": 0.3, "Vzz_axis": "at 51° to its shortest bond (to Fe)", "isotope": "105Pd", "quadrupole_coupling_size_MHz": 54.6, "highest_NQR_line_MHz": 16.1}, "Pd2": {"Vzz_1e21_V_per_m2": 1.8, "asymmetry": 1.0, "isotope": "105Pd", "quadrupole_coupling_size_MHz": 28.7, "highest_NQR_line_MHz": 7.61}, "Pd3": {"Vzz_1e21_V_per_m2": -3.52, "asymmetry": 0.97, "isotope": "105Pd", "quadrupole_coupling_size_MHz": 56.1, "highest_NQR_line_MHz": 14.9}, "Pd4": {"Vzz_1e21_V_per_m2": 1.4, "asymmetry": 0.81, "Vzz_axis": "along its bonds to Fe and Pd", "isotope": "105Pd", "quadrupole_coupling_size_MHz": 22.4, "highest_NQR_line_MHz": 6.1}, "Ag": {"Vzz_1e21_V_per_m2": -1.38, "asymmetry": 0.46}}}, "ground_state": {"method": "r²SCAN", "program": "our DFT code", "energy_above_hull_meV_per_atom": 20, "magnetic_order": "ferromagnetic"}, "notes_on_the_results": {"notes": ["At Pd4, a coarser mesh of k-points changes the gradient by 6%.", "By Löwdin's projections, Pd1's d orbitals hold 9.37 electrons, and dxy + dx²−y² − (dxz + dyz)/2 − dz² is +0.01, with z along the axis of Vzz; Pd2's d orbitals hold 9.37 electrons, and dxy + dx²−y² − (dxz + dyz)/2 − dz² is +0.02, with z along the axis of Vzz; Pd3's d orbitals hold 9.38 electrons, and dxy + dx²−y² − (dxz + dyz)/2 − dz² is −0.01, with z along the axis of Vzz. These counts move charge from anions to cations, so they compare only between sites with like neighbours, and to about 0.03 electron. A positive imbalance makes Vzz more positive, but uneven p orbitals, which aren't counted, often outweigh it.", "The gradient at Pd1, Pd2, Pd3 and Pd4 is what is left of large parts that cancel. In our repeats of gradients over 0.3 × 10²¹ V/m² that passed our other checks, our DFT code's and VASP's sizes differed by over a quarter at 3 of 36 sites of Pd and 12 of 55 of Pt.", "At Fe and Ag, a coarser mesh of k-points may change the gradient by up to a quarter, or by 0.04 × 10²¹ V/m² where it is small.", "Where the asymmetry is near 1, Vzz's sign and axis say little."]}, "run_times": {"this_property": ["Our DFT code, r²SCAN single point with electric field gradients, 2 runs (11 atoms, spin-polarised): 84 s (600 k-points) and 2.0 min (1,250 k-points) on 16 vCPUs (AMD EPYC).", "Our DFT code, r²SCAN single point (11 atoms, 588 k-points, spin-polarised): 63 s on 16 vCPUs (AMD EPYC).", "Together these used 71 vCPU-minutes."]}}